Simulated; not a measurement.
{"formula": "WMoS4", "space_group": "P-3m1", "property": "phonon spectrum", "method": {"name": "harmonic phonons by finite displacements in r²SCAN+rVV10", "program": "The DFT code for the forces and phonopy 4.13 for the interpolation, with our own scripts for the force constants and sums", "known_error": "In our tests of r²SCAN on insulators without moments, the highest optical frequency at Γ, without any longitudinal shift, was typically 1.3% from the measured one (91 crystals) and the entropy at 298 K 1.2% (62), with nine in ten within about 6 and 4%, but one soft polar mode was 30% too low."}, "notes": ["The force constants are from frozen waves at 8 distinct wavevectors, on a superlattice that is at least 12 Å across.", "The LO–TO splitting is from Born charges and ε∞ found by perturbation theory with r²SCAN.", "The sums over the modes are given whether or not the crystal survives to each temperature, and leave out anharmonicity and thermal expansion.", "An instability between the calculated wavevectors could be missed, as could a weak one to a uniform strain.", "The Debye temperature is that of a Debye spectrum with the same mean frequency, and can lie far from the usual one, which rests on the sound waves.", "The dispersion's lines are in the reciprocal axes of the conventional cell, and run from Γ up to the wave that doubles the primitive cell. A point with * is interpolated, which is least sure for the lowest branches, and can make a real mode imaginary. At ζ = 0 the longitudinal modes have their shift for that direction.", "The values leave out spin–orbit coupling."], "caution": "Some of these results are doubtful; see the notes after them.", "values": {"has_imaginary_modes": null, "highest_frequency_cm-1": 473, "optical_frequencies_at_gamma_cm-1": [19, 19, 20, 20, 29, 29, 33, 35, 50, 285, 285, 286, 286, 296, 296, 297, 297, 356, 356, 356, 356, 384, 384, 384, 384, 411, 414, 422, 425, 439, 441, 471, 473], "frequencies_at_zone_boundary_cm-1": {"A": [10, 10, 11, 11, 17, 20, 24, 24, 28, 28, 42, 49, 285, 285, 286, 286, 296, 296, 297, 297, 356, 356, 356, 356, 384, 384, 384, 384, 411, 414, 422, 425, 439, 441, 472, 473], "M": [132, 133, 146, 148, 159, 161, 177, 177, 178, 182, 236, 237, 308, 310, 324, 325, 333, 337, 342, 344, 347, 351, 362, 363, 365, 366, 375, 376, 376, 377, 388, 389, 410, 410, 410, 411], "L": [132, 133, 146, 148, 159, 161, 177, 177, 178, 182, 236, 237, 308, 310, 324, 325, 333, 337, 342, 344, 347, 350, 362, 362, 365, 366, 375, 376, 376, 377, 388, 389, 410, 410, 410, 411]}, "dispersion_cm-1": {"(ζ, 0, 0)": {"ζ = 0": [0, 0, 0, 19, 19, 20, 20, 29, 29, 33, 35, 50, 285, 285, 286, 286, 296, 296, 297, 297, 356, 356, 356, 356, 384, 384, 384, 385, 411, 414, 422, 425, 439, 441, 471, 473], "ζ = 1/4": [83, 84, 97, 98, 98, 99, 115, 117, 144, 145, 181, 183, 298, 299, 312, 313, 327, 329, 339, 340, 349, 350, 359, 360, 362, 363, 377, 377, 396, 398, 412, 415, 415, 418, 425, 426], "ζ = 1/2": [132, 133, 146, 148, 159, 161, 177, 177, 178, 182, 236, 237, 308, 310, 324, 325, 333, 337, 342, 344, 347, 351, 362, 363, 365, 366, 375, 376, 376, 377, 388, 389, 410, 410, 410, 411]}, "(ζ, ζ, 0)": {"ζ = 0": [0, 0, 0, 19, 19, 20, 20, 29, 29, 33, 35, 50, 285, 285, 286, 286, 296, 296, 297, 297, 356, 356, 356, 356, 384, 384, 384, 385, 411, 414, 422, 425, 439, 441, 471, 473], "ζ = 1/3*": [147, 147, 154, 154, 186, 186, 189, 189, 191, 191, 240, 242, 323, 323, 338, 338, 343, 343, 344, 346, 357, 357, 357, 357, 361, 362, 363, 365, 370, 370, 379, 380, 397, 397, 397, 397], "ζ = 1/2": [132, 133, 146, 148, 159, 161, 177, 177, 178, 182, 236, 237, 308, 310, 324, 325, 333, 337, 342, 344, 347, 351, 362, 363, 365, 366, 375, 376, 376, 377, 388, 389, 410, 410, 410, 411]}, "(0, 0, ζ)": {"ζ = 0": [0, 0, 0, 19, 19, 20, 20, 29, 29, 33, 35, 50, 285, 285, 286, 286, 296, 296, 297, 297, 356, 356, 356, 356, 384, 384, 384, 384, 411, 414, 422, 425, 439, 441, 472, 473], "ζ = 1/4*": [5, 5, 9, 15, 15, 22, 22, 27, 28, 28, 39, 50, 285, 285, 286, 286, 296, 296, 297, 297, 356, 356, 356, 356, 384, 384, 384, 384, 411, 414, 422, 425, 439, 441, 472, 473], "ζ = 1/2": [10, 10, 11, 11, 17, 20, 24, 24, 28, 28, 42, 49, 285, 285, 286, 286, 296, 296, 297, 297, 356, 356, 356, 356, 384, 384, 384, 384, 411, 414, 422, 425, 439, 441, 472, 473]}}, "density_of_states": {"bin_width_cm-1": 25, "percent_of_modes": [0, 1, 2, 3, 4, 8, 7, 5, 2, 2, 0, 2, 8, 13, 21, 9, 12, 1, 1]}, "mean_frequency_cm-1": 291, "mean_frequency_by_element_cm-1": {"W": 177, "Mo": 247, "S": 330}, "debye_temperature_of_the_mean_frequency_K": 557, "widest_gap_cm-1": 43, "branch_groups": [{"branches": 12, "range_cm-1": [0, 242], "kinetic_energy_percent": {"W": 40, "Mo": 32, "S": 28}}, {"branches": 24, "range_cm-1": [285, 473], "kinetic_energy_percent": {"S": 86}}], "zero_point_energy_meV_per_atom": 54.0, "vibrational_free_energy_meV_per_atom": {"50 K": 54, "100 K": 52, "200 K": 43, "298 K": 25, "600 K": -70, "1000 K": -252}, "vibrational_entropy_J_per_K_mol_atoms": {"50 K": 1.3, "100 K": 4.9, "200 K": 13.8, "298 K": 21.5, "600 K": 37.3, "1000 K": 49.7}, "isochoric_heat_capacity_J_per_K_mol_atoms": {"50 K": 2.8, "100 K": 8.4, "200 K": 17.2, "298 K": 20.9, "600 K": 23.8, "1000 K": 24.5}, "isochoric_specific_heat_at_298_K_J_per_g_K": 0.307, "mean_on_site_force_constant_N_per_m": {"W": 447, "Mo": 423, "S": 219}, "rms_displacement_along_one_axis_at_298_K_Å": null, "rms_displacement_along_one_axis_at_0_K_Å": null, "rms_displacement_by_axis_at_298_K_Å": null}, "structure": {"cell": {"a": 3.172, "c": 24.925}, "sites": [["W", "2d", "1/3", "2/3", 0.1253], ["Mo", "2d", "1/3", "2/3", 0.6247], ["S", "2d", "1/3", "2/3", 0.3128], ["S", "2d", "1/3", "2/3", 0.4377], ["S", "2d", "1/3", "2/3", 0.8121], ["S", "2d", "1/3", "2/3", 0.9374]], "relaxed_in": "r²SCAN+rVV10", "starting_structure": "a calculated one from the Alexandria database"}, "ground_state": {"method": "r²SCAN+rVV10", "program": "dft", "energy_above_hull_meV_per_atom": 0, "magnetic_order": "none"}, "notes_on_the_results": {"notes": ["The optical frequencies at Γ are without the shift of the longitudinal modes, which takes none above the highest.", "The zone's boundary is listed only where a wave doubles the cell. The softest mode there has 68% of its kinetic energy on W and 27% on S, and moves the atoms mostly perpendicular to c.", "A mode at Γ or on the zone's boundary is too soft, beside the calculation's noise, to be sure of its frequency or that it's real, so the displacements are unsettled and may be far off, and the sums at 50 to 200 K are less sure than the rest.", "The remaining notes are on the crystal's structure and ground state.", "The crystal's relaxation moved far from the starting structure.", "At its size, the gap in r²SCAN+rVV10 is typically 20 to 40% too narrow, by our tests, and can be under half the real one."]}, "run_times": {"this_property": ["r²SCAN+rVV10 single point, 85 runs: from 7 s (12 atoms, 384 k-points) to 5.1 min (48 atoms, 96 k-points) on 16 vCPUs, summing to 1.8 h.", "r²SCAN DFPT permittivity and Born charges with their ground state (12 atoms, 144 k-points, further k-points of its own for the field's response): 18 s on 16 vCPUs (AMD EPYC).", "phonopy, phonon spectrum and thermal properties from given force constants (12 atoms): 6 s on 4 vCPUs (Intel Xeon).", "phonopy, phonon density of states from given force constants (12 atoms): 2 s on 4 vCPUs (AMD EPYC).", "phonopy, phonon dispersion from given force constants (12 atoms): 2 s on 4 vCPUs (AMD EPYC).", "Together these used 30 vCPU-hours."]}}